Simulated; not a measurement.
{"formula": "Hf3NbRu2", "space_group": "P4/mmm", "property": "orbital make-up of the electronic states", "method": {"name": "r²SCAN, with Löwdin's projections of the states", "program": "our DFT code", "known_error": "In our tests on 61 crystals, our DFT code and VASP agreed within 0.05 eV on a centre and 1 point on a share nine times in ten, but another choice of orbitals often changes a share by 10 to 60% of itself, and typically moves a centre by 0.1 eV, or by 0.3 for an early metal's d and 0.7 for a metal's p."}, "notes": ["Our DFT code projects the states on free atoms' orbitals, made orthogonal by Löwdin's method, and our own script averages over energy, so counts and shares are approximate.", "A shell's centre is the mean energy of the middle 80% of its filled states, over all its element's atoms, and its marks are the means around their 10% and 90% points. Its count includes its share of the bonds, so a formally empty shell has one too.", "Energies are from the Fermi level, and states are counted down to −12 eV, or −17 for Hf 5d and Nb 4d. A shell may have gaps between its marks, so its centre is a mean and needn't be a level. Weight in a distant band can pull a mark far out, and the centre too.", "Densities of states are of both spins, and are converged to about 5%, except beside narrow peaks and in dips. Those at the Fermi level are averaged over about 0.1 eV, so beside a steep edge they take in its tail.", "The rest of the states lies in shells that aren't named, such as most elements' outer s, or in no orbital, as between the atoms. Most metals' empty p shells aren't projected on, so their neighbours' counts and shares take in part of that weight.", "These states are calculated without spin–orbit coupling, which would split Hf 5d."], "structure": {"cell": {"a": 3.229, "c": 10.287}, "sites": [["Hf", "1a", 0, 0, 0], ["Hf", "2g", 0, 0, 0.314], ["Nb", "1d", 0.5, 0.5, 0.5], ["Ru", "2h", 0.5, 0.5, 0.157]], "relaxed_in": "r²SCAN", "starting_structure": "a calculated one from the Alexandria database"}, "values": {"filled_shells": {"Hf 5d": {"electrons_per_atom": 2.9, "centre_eV": -2.44, "lower_mark_eV": -4.3, "upper_mark_eV": -0.6}, "Nb 4d": {"electrons_per_atom": 4.4, "centre_eV": -1.58, "lower_mark_eV": -3.4, "upper_mark_eV": -0.4}, "Ru 4d": {"electrons_per_atom": 7.4, "centre_eV": -2.7, "lower_mark_eV": -4.2, "upper_mark_eV": -1.4}}, "states_at_the_fermi_level_per_eV_per_atom": 0.63, "mean_states_per_eV_per_atom_in_ranges_from_the_fermi_level": {"−1.5 to 0 eV": 0.81, "−0.3 to 0 eV": 0.62, "0 to 0.3 eV": 0.59, "0 to 1.5 eV": 0.7}, "shares_at_the_fermi_level_percent": {"Hf 5d": 42, "Nb 4d": 29, "Ru 4d": 12, "the rest": 18}, "states_at_the_fermi_level_per_eV_per_atom_of_its_element": {"Hf 5d": 0.52, "Nb 4d": 1.09, "Ru 4d": 0.22}}, "ground_state": {"method": "r²SCAN", "program": "our DFT code", "energy_above_hull_meV_per_atom": 39, "magnetic_order": "none"}, "notes_on_the_results": {"notes": ["Within 1.5 eV of the Fermi level the density of states, per eV and atom and averaged over about 0.1 eV, is highest (1.41) at −1.45 eV. Within 1.5 eV of the Fermi level it is lowest (0.49) at +0.50 eV."]}, "run_times": {"this_property": ["Our DFT code, r²SCAN single point with density of states (6 atoms, 484 k-points, 2,800-point k-mesh for the density of states): 41 s on 4 vCPUs (AMD EPYC)."]}}